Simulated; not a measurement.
{"formula": "Ti3GeCN", "space_group": "P-3m1", "property": "optical response and colour of a metal", "method": {"name": "r²SCAN", "program": "dft", "known_error": "In our tests on 21 metals, its reflectance near 633 nm missed the measured one by 4 percentage points in the median, but by 19 to 28 in copper, TiN and AuAl₂, and in an earlier test by 38 in VN."}, "notes": ["The spectrum is that of independent particles, without local fields or spin–orbit coupling. The free electrons' damping isn't calculated, but taken as 0.1 eV. The transitions between bands are smeared by 0.1 eV, and their lifetimes, which would smooth peaks and dips, are left out.", "A reflectance is a flat surface's at normal incidence, and the colour is that of its mirror reflection in daylight. They and ε are means over polarisations. The film is free-standing and has that mean ε, and the sunlight is AM1.5G. The sphere is far smaller than the wavelength, and a value for a range is a mean over photon energy.", "The lowest plasmon is taken as the first energy at which ε₁ rises through zero with an ε₂ under 2, or under 5 if that zero is sharp. The strongest peak of energy loss can lie far higher. Over 8 eV ε₁ often grazes zero, so the plasmon can be many eV wide, and another zero could have counted. Its energy hasn't been tested against measurement."], "structure": {"cell": {"a": 3.048, "c": 17.794}, "sites": [["Ti", "1a", 0, 0, 0], ["Ti", "1b", 0, 0, 0.5], ["Ti", "2d", "1/3", "2/3", 0.1325], ["Ti", "2d", "1/3", "2/3", 0.3657], ["Ge", "2c", 0, 0, 0.2485], ["C", "2d", "1/3", "2/3", 0.5723], ["N", "2d", "1/3", "2/3", 0.9314]], "relaxed_in": "r²SCAN", "starting_structure": "a calculated one from the Open Quantum Materials Database"}, "values": {"unscreened_plasma_energy_of_free_electrons_eV": 3.47, "least_unscreened_plasma_energy_over_polarisations_eV": 3.0, "polarisation_of_plasmon_and_onset": "across c", "lowest_plasmon_eV": 16.19, "interband_onset_eV": null, "reflectance_percent": {"450 nm": 48, "550 nm": 52, "633 nm": 57, "650 nm": 58}, "permittivity_at_633_nm": {"ε1": -3.8, "ε2": 19}, "interband_ε2": {"0.5 eV": 60, "0.75 eV": 60, "1 eV": 47, "1.25 eV": 38, "1.5 eV": 31, "2 eV": 19, "3 eV": 12, "5 eV": 10}, "plasmonic_quality_−ε1/ε2_at_633_nm": 0.2, "colour_CIELAB": {"L*": 78, "a*": 2, "b*": 5, "C*": 5}, "sunlight_absorbed_by_an_opaque_piece_percent": 40, "daylight_through_a_10_nm_film_percent": 26, "width_of_hyperbolic_range_eV": 0.0, "absorption_of_a_small_sphere_in_water_um2_per_um3": {"400 to 700 nm": 17, "700 to 1350 nm": 4.4}, "mean_interband_ε2_from_800_to_2500_nm": 47}, "ground_state": {"method": "r²SCAN", "program": "dft", "energy_above_hull_meV_per_atom": 19, "magnetic_order": "none"}, "notes_on_the_results": {"notes": ["The free electrons' plasma energy is 3.47 eV (3.7 across c and 3.0 along c). The plasmon is given for light polarised across c, where the crystal conducts best. That polarisation's ε₁ first rises through zero at 0.57 eV, but with an ε₂ of 60 that is too damped to count as a plasmon. The lowest zero that is sharp, or has little loss, is the plasmon at 16.19 eV.", "For light polarised across c, the ε₂ of the transitions between bands is already over 1 at 0.3 eV, the lowest energy that is looked at, so no onset is given. A clear window, in which it stays under 1 just above the plasmon, is looked for only where the plasmon lies under 5 eV.", "At 633 nm, depending on the polarisation, it reflects 58% across c and 56% along c, a contrast of 2 points.", "The absorption of a small sphere of it in water has no strong, clear peak between 0.5 and 5 eV, but rises to 49 μm² per μm³ by 5 eV. The sphere's plasmon needs ε₁ near −3.5 and a small ε₂.", "From 4.39 eV to 5.52 eV, ε₁ is negative for one polarisation and positive for another, and that is the widest of several such stretches. But to count as hyperbolic it has to be larger in size than ε₂ in both, and no such range is 0.05 eV wide. Within that stretch it comes nearest at 4.96 eV, where ε is −1.6 + 9.3i across c and 3.2 + 12i along c."]}, "run_times": {"this_property": ["r²SCAN single point with independent-particle optics (12 atoms, 450 k-points, 138 bands, k·p interpolation between the k-points): 82 s on 4 vCPUs (AMD EPYC)."]}}